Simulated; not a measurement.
{"formula": "Ag2Zn3Ga3", "space_group": "C2/m", "property": "electric field gradients and quadrupole couplings", "method": {"name": "r²SCAN", "program": "dft", "known_error": "In our tests on 74 crystals, 83 quadrupole couplings of various elements lay typically 10% from the measured ones, and within 25% four times in five, though small ones can be far off."}, "notes": ["The gradients are for atoms at rest. Vzz is the tensor's principal value of largest size. A coupling is the size of eQVzz/h, for the isotope's tabulated quadrupole moment Q (Stone, IAEA, INDC(NDS)-0833, 2021). A site's number counts its element's sites in the structure's order."], "caution": "Some of these results are doubtful; see the notes after them.", "values": {"sites": {"Ag": {"Vzz_1e21_V_per_m2": -5.23, "asymmetry": 0.93}, "Zn1": {"Vzz_1e21_V_per_m2": -6.14, "asymmetry": 0.69, "isotope": "67Zn", "quadrupole_coupling_size_MHz": 18.1, "highest_NQR_line_MHz": 5.04}, "Zn2": {"Vzz_1e21_V_per_m2": 4.24, "asymmetry": 0.91, "isotope": "67Zn", "quadrupole_coupling_size_MHz": 12.5, "highest_NQR_line_MHz": 3.36}, "Ga1": {"Vzz_1e21_V_per_m2": -7.13, "asymmetry": 0.67, "Vzz_axis": "at 13° to its shortest bond (to Ag)", "isotope": "69Ga", "quadrupole_coupling_size_MHz": 29.5, "highest_NQR_line_MHz": 15.8}, "Ga2": {"Vzz_1e21_V_per_m2": 6.63, "asymmetry": 0.6, "Vzz_axis": "at 70° to its shortest bond (to Ga)", "isotope": "69Ga", "quadrupole_coupling_size_MHz": 27.4, "highest_NQR_line_MHz": 14.5}}}, "structure": {"cell": {"a": 11.684, "b": 4.741, "c": 5.309, "beta": 116.03}, "sites": [["Ag", "4i", 0.2482, 0, 0.1958], ["Zn", "2a", 0, 0, 0], ["Zn", "4i", 0.1217, 0, 0.5868], ["Ga", "2d", 0, 0.5, 0.5], ["Ga", "4i", 0.3752, 0, 0.8385]], "relaxed_in": "r²SCAN", "starting_structure": "a calculated one from the Alexandria database"}, "ground_state": {"method": "r²SCAN", "program": "dft", "energy_above_hull_meV_per_atom": 92, "magnetic_order": "none"}, "notes_on_the_results": {"notes": ["By Löwdin's projections, Ga1's p orbital along the axis of Vzz holds 1.02 electrons, and the two across it 0.85 each on average; Ga2's p orbital along the axis of Vzz holds 0.74 electrons, and the two across it 0.99 each on average. These counts move charge from anions to cations, so they compare only between sites with like neighbours, and to about 0.03 electron. In our tests such counts followed large changes of a gradient, but not always those of about 10%.", "At Ag, Zn1 and Zn2, a coarser mesh of k-points may change the gradient by up to a quarter, or by 0.04 × 10²¹ V/m² where it is small.", "Where the asymmetry is near 1, Vzz's sign and axis say little."]}, "run_times": {"this_property": ["r²SCAN single point with electric field gradients, 2 runs (8 atoms): 12 s (1,620 k-points) and 31 s (3,072 k-points) on 16 vCPUs (AMD EPYC).", "r²SCAN single point (8 atoms, 768 k-points): 12 s on 16 vCPUs (AMD EPYC).", "Together these used 15 vCPU-minutes."]}}